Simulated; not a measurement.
{"formula": "TiNbZn2", "space_group": "P4/mmm", "property": "Bader charges", "method": {"name": "r²SCAN, with Bader's analysis of the density", "program": "our DFT code", "known_error": "In our tests on over 100 crystals, our DFT code's and VASP's mean charges of an element differed by 0.01 e in the median, and by about 0.3 e at most, in perchlorates, where our DFT code's match a calculation with all the electrons."}, "notes": ["A Bader charge is not an oxidation state: in a salt it's usually smaller, and in an alloy it also counts how the atoms share the space.", "Our own script averages the atoms' charges, and gives any maximum of the density on a bond between two like atoms of a non-metal or metalloid to those atoms.", "Electrons between the atoms, as in an electride, count as an atom's unless the density has a maximum there."], "caution": "The crystal's structure or ground state is in some doubt; see the notes after the results.", "values": {"mean_charges_e": {"Ti": 1.15, "Nb": 0.32, "Zn": -0.73}, "mean_basin_volumes_Å3": {"Ti": 11.2, "Nb": 17.5, "Zn": 16.6}}, "structure": {"cell": {"a": 3.983, "c": 3.904}, "sites": [["Ti", "1a", 0, 0, 0], ["Nb", "1c", 0.5, 0.5, 0], ["Zn", "2e", 0, 0.5, 0.5]], "relaxed_in": "r²SCAN", "starting_structure": "a calculated one from the Alexandria database"}, "ground_state": {"method": "r²SCAN", "program": "our DFT code", "energy_above_hull_meV_per_atom": 31, "magnetic_order": "antiferromagnetic", "kind_of_order_is_decided_in_this_method": false}, "notes_on_the_results": {"notes": ["The remaining notes are on the crystal's structure and ground state.", "The magnetic order is undecided, since the lowest states are too close to rank with confidence. Only some starts reach its moments, and DFT often gives such a metal moments that the real one lacks, so this one's may not be real."]}, "run_times": {"this_property": ["Our DFT code, r²SCAN single point with Bader charges (8 atoms, 1,764 k-points, spin-polarised): 53 s on 16 vCPUs (AMD EPYC)."]}}